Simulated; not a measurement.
{"formula": "Tl2MnGeSe4", "space_group": "I-42m", "property": "refractive index and optical absorption", "method": {"name": "r²SCAN+rVV10 by independent particles, moved to HSE06's gap, without excitons, local fields, phonons or spin–orbit coupling", "program": "dft", "known_error": "We have no test on magnets, and in our tests on 54 other crystals with direct gaps over 1.2 eV, it missed the refractive index measured below the gap by 3% on average."}, "notes": ["In a magnet one shift for all transitions is crude, and those within an ion's own shell, which colour many such crystals, are missing. Its magnetic order, with its orbitals, has less symmetry than the given structure, and so adds to any difference between polarisations. Domains, or warmth, would average that part out. If p, d or f levels of Tl form a band edge, spin–orbit coupling mixes them, which can brighten a weak or forbidden transition, though not one that parity forbids, and can shrink the spread between polarisations.", "The onsets share the error of HSE06's gap. In our tests on 44 magnetic insulators of 3d metals, HSE06 missed the measured gap, mostly an edge of absorption, by 0.7 eV on average, and was usually too wide.", "The remaining notes are on the crystal's structure and ground state.", "Without a U, the gap in r²SCAN+rVV10 of a compound with moments on an open d shell can be several times too narrow.", "With spin–orbit coupling a gap in r²SCAN+rVV10 is usually too narrow, so it needn't be nearer the real one than the gap without.", "r²SCAN+rVV10 can choose the wrong magnetic order, or give one to a crystal that really has none."], "caution": "Some of these results are doubtful; see the notes after them.", "values": {"refractive_index_at_long_wavelengths": 2.98, "electronic_permittivity": 8.86, "refractive_index_at_589_nm": 3.51, "refractive_index_at_589_nm_by_polarisation": {"across c": 3.46, "along c": 3.61}, "birefringence_at_long_wavelengths": 0.174, "birefringence_at_589_nm": 0.238, "abbe_number": null, "onset_of_direct_absorption_at_1_per_μm_eV": 1.69, "onset_above_band_gap_eV": 0.7, "onset_of_direct_absorption_at_10_per_μm_eV": 2.29, "direct_absorption_at_589_nm_per_μm": 6.0, "efficiency_of_an_ideal_solar_cell_0.5_μm_thick_by_direct_absorption_percent": 15.9}, "structure": {"cell": {"a": 8.008, "c": 6.549}, "sites": [["Tl", "4c", 0, 0.5, 0], ["Mn", "2a", 0, 0, 0], ["Ge", "2b", 0, 0, 0.5], ["Se", "8i", 0.1635, 0.1635, 0.2713]], "relaxed_in": "r²SCAN+rVV10", "starting_structure": "a calculated one, made by putting other elements into a structure from the Materials Project or the Crystallography Open Database and relaxing it with the learned potential PET-OMat"}, "ground_state": {"method": "r²SCAN+rVV10", "program": "dft", "energy_above_hull_meV_per_atom": 0, "magnetic_order": "antiferromagnetic"}, "notes_on_the_results": {"notes": ["Every transition is moved up by 0.21 eV, which makes the least direct gap 0.99 eV, as in HSE06. That is also its band gap.", "The transition across r²SCAN+rVV10's least direct gap is forbidden or nearly so: its Kane energy 2|p|²/m is under 0.01 eV. The first transition at that point whose mean Kane energy is 1 eV or more lies 1.37 eV higher.", "Direct absorption that is under 1 per μm, but can still matter in a thick piece, begins at the least direct gap of 0.99 eV.", "Some polarisation reaches 1 per μm at 1.61 eV, and at 1.79 eV all of them do, a spread of 0.19 eV. By axis, it is first reached at 1.70 eV across c and 1.68 eV along c.", "Up to 8 eV, the mean ε₂, smoothed by 0.1 eV, has peaks of 12 at 3.8 eV and 12 at 4.8 eV.", "Light of 589 nm lies above the direct gap, so the index there is the real part of a complex one, which we haven't tested and which can change fast with the wavelength. The mean index rises by 0.0495 from 656 to 486 nm, for an Abbe number of 50.8, which doesn't count, since the crystal absorbs at or near those wavelengths.", "Sunlight (AM1.5G) offers 49.0 mA/cm² above the band gap of 0.99 eV, of which a film 500 nm thick on a mirror, with no reflection at its front, absorbs 25.4. With only the radiative loss of a perfect absorber with that gap, a film's efficiency would be 15.9%.", "The order of its spins splits polarisations that the given structure makes alike, so the spread of the onsets is unsure, and the birefringence may owe something to that order.", "Spin–orbit coupling, which is left out, narrows the band gap by an estimated 0.20 eV, and may move the onsets by as much. The absorption at 589 nm could then be much stronger.", "The remaining notes are on the crystal's structure and ground state.", "In its magnetic order, a distortion shifts atoms by up to 0.01 Å, which is averaged out in the structure that is given."]}, "run_times": {"this_property": ["HSE06 single point with band energies (16 atoms, 18 k-points, bands at 5 k-points, spin-polarised): 61 s on 16 vCPUs (AMD EPYC).", "PBEsol+U single point (16 atoms, 9 k-points, spin-polarised): 11 s on 4 vCPUs (AMD EPYC).", "HSE06 single point (16 atoms, 18 k-points, spin-polarised): 57 s on 16 vCPUs (AMD EPYC).", "r²SCAN+rVV10 single point with independent-particle optics (16 atoms, 108 k-points, 205 bands, k·p interpolation between the k-points, spin-polarised): 2.0 min on 16 vCPUs (AMD EPYC).", "r²SCAN+rVV10 single point with independent-particle optics (16 atoms, 108 k-points, 1 k-point for the optics, 35 empty bands, spin-polarised): 54 s on 16 vCPUs (AMD EPYC).", "Together these used 78 vCPU-minutes."]}}